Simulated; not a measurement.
{"formula": "AuO", "space_group": "C2/m", "property": "spin–orbit splittings at the band edges", "method": {"name": "r²SCAN with spin–orbit coupling", "program": "dft", "known_error": "In our tests on 11 semiconductors with no atom heavier than tellurium, r²SCAN's split-off energies were typically 5% under the measured ones (in Carrier and Wei, arXiv:cond-mat/0403409), while its gaps are usually too narrow, and its spin splittings have had only one test against measurement (Sakano et al., arXiv:1205.3005)."}, "notes": ["The bands, and so the gap, were made self-consistent with spin–orbit coupling, with no atom moved.", "The crystal has an inversion, which with time reversal keeps every level twofold, so no band's spins are split.", "Coordinates of k are in the reciprocal axes of the conventional cell."], "caution": "The crystal's structure or ground state is in some doubt; see the notes after the results.", "values": {"r²SCAN_gap_without_the_coupling_eV": 0.16, "r²SCAN_gap_with_the_coupling_eV": 0.18, "valence_top_at": "zone-boundary point k = (0.5, 0.5, −0.5)", "conduction_bottom_at": "near k = (0, 0.33, 0.5)", "valence_spin_splitting_meV": 0, "valence_spin_splitting_coefficient_α_eV_Å": 0, "conduction_spin_splitting_meV": 0, "conduction_spin_splitting_coefficient_α_eV_Å": 0}, "structure": {"cell": {"a": 6.321, "b": 3.06, "c": 6.227, "beta": 98.06}, "sites": [["Au", "2a", 0, 0, 0], ["Au", "2d", 0, 0.5, 0.5], ["O", "4i", 0.0925, 0, 0.7029]], "relaxed_in": "r²SCAN+rVV10", "starting_structure": "a calculated one, made by putting other elements into a structure from the Materials Project or the Crystallography Open Database and relaxing it with the learned potential PET-OMat"}, "ground_state": {"method": "r²SCAN+rVV10", "program": "dft", "energy_above_hull_meV_per_atom": 63, "magnetic_order": "none"}, "notes_on_the_results": {"notes": ["Without the coupling, neither edge is a threefold level that lies clear of the other bands, so no split-off energy is given.", "The remaining notes are on the crystal's structure and ground state.", "The crystal's relaxation moved far from the starting structure.", "Another structure of this formula, one built by analogy with a form of AgO, in space group P2_1/c, lies 40 meV per atom below the crystal.", "In r²SCAN+rVV10, a gap as narrow as this crystal's is often half the real one, or less."]}, "run_times": {"this_property": ["r²SCAN single point, 2 runs (4 atoms): 3 s (160 k-points) and 5 s (648 k-points) on 4 vCPUs (AMD EPYC 9R45).", "r²SCAN single point with band energies, 3 runs (4 atoms, 384 k-points): from 9 s (bands at 15 k-points) to 13 s (bands at 541 k-points) on 4 vCPUs (Intel Xeon), summing to 32 s.", "r²SCAN+SOC single point with band energies (4 atoms, 288 k-points, with a search for the band edges over many further k-points): 6 s on 16 vCPUs (AMD EPYC).", "Together these used 4.3 vCPU-minutes."]}}